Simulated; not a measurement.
{"material": "VSi₂ on AlN(0001)", "family": "contacts to nitride semiconductors", "design": {"semiconductor": "AlN", "face": "(0001)", "contact": "VSi2"}, "name": "VSi₂ on AlN(0001)", "semiconductor": "AlN", "semiconductor_face": "(0001)", "contact": "VSi2", "contact_structure": "CrSi₂ type", "contact_space_group": "P6_222", "spin": "none, so any magnetic order is left out", "terminating_element": null, "segregated_element": null, "method": "Periodic cells of alternating semiconductor and contact, each with two interfaces and its own orientation of the contact, which takes the strain. The learned potential PET-MAD chose each cell's endings and arrangement. Our DFT code then relaxed all but the semiconductor's middle in r²SCAN (PAW, 480 eV). A barrier joins r²SCAN's Fermi level to the bulk's HSE06 band edges through the electrostatic potential in that middle, with spin–orbit coupling in the valence edge. It is the named face's, and the interface energy is the mean of that face's and the opposite one's. The interface energy is against the bulk semiconductor and the strained contact, whose strain energy is the learned potential's, at the chemical potentials given, which are in the middle of any range that is left free, and against the pure element for any added atoms. That with no reservoir has each cell at the potentials that favour it least, of those that the two crystals allow. A relaxation has settled once its forces are under 0.12 eV/Å and the next step promises under 0.03 eV, or once they are under 0.35 eV/Å and two steps have gained under 0.03 eV.", "check_against_measurements": {"summary": "This method failed its comparison with measurements on such contacts. Against published electron barriers of 13 contacts on GaN and AlN, it was 1.16 eV off (root mean square), though studies of n-type and p-type layers differ by more than that among themselves. Within one study, the difference between two contacts was 1.00 eV off, which is worse than the 0.42 eV of predicting none. AlGaN₂, BN, most compounds and interface energies are unchecked. That comparison came before the search was made to favour stoichiometric faces, and a rerun of most of its cases was still worse than predicting none. The calculated gaps of GaN and AlN are 3.15 and 5.61 eV, against a measured 3.43 (Liu et al., MRS Proceedings) and 6.02 (Physical Review B 82, 075208, 2010). So these values are this method's, and aren't known to be a real contact's.", "properties": {}}, "notes": ["on this polar face the barrier is rough, as the potential's slope in the semiconductor's middle is followed in a straight line to the face", "every interface is clean and at 0 K; the search lets the outer 3 to 4 Å of each crystal mix, which for a reactive metal can take up most or all of the contact, as that may be only 11 Å thick", "the search is short and can miss the lowest arrangement, and the barriers have no image lowering or band bending", "the k-mesh is shifted to leave out the zone's centre, so states at a band's very edge aren't sampled; a negative barrier means that the Fermi level lies in the band, and its size is rough", "VASP supplied the band edges' small steps from the k-mesh to the true extrema, and the spin–orbit shift", "in choosing the cells, any more or less N than a stoichiometric face has was priced at whichever end of the semiconductor's range of chemical potentials favours it least", "the search could add or remove outer atoms, so the element that meets the contact needn't be the one that usually ends this face"], "electron_barrier_eV": 2.72, "hole_barrier_eV": 2.89, "hse06_band_gap_eV": 5.61, "interface_energy_J_per_m2": 2.61, "interface_energy_with_no_reservoir_J_per_m2": 2.69, "values_are": "means over the cells", "cells_without_a_result": 0, "barrier_standard_error_eV": 0.16, "barrier_standard_error_is": "from the 0.27 eV by which such a contact's cells usually scatter", "chemical_potentials_against_the_elements_eV": {"Al": -1.63, "N": -1.63, "V": -0.7, "Si": -0.35}, "cells": [{"contact_face": "(0001)", "contact_strains_percent": [2.8, 2.8], "area_angstrom2": 75.2, "formula": "Al81N81Si62V31", "electron_barrier_eV": 2.64, "hole_barrier_eV": 2.97, "interface_energy_J_per_m2": 2.67, "rough_electron_barrier_at_the_opposite_face_eV": 2.09, "k_mesh": [4, 4, 1], "largest_force_eV_per_angstrom": 0.079, "relaxation_settled": true, "thickest_mixed_layer_angstrom": 0.0, "contact_atoms": 93, "contact_atoms_over_3.6_angstrom_from_the_semiconductors": 72, "structure_from_the_learned_potential": {"lattice_angstrom": [[9.318, 0.0, 0.0], [-4.659, 8.069, 0.0], [-5.732, 2.943, 39.355]], "species": ["Si", "Si", "Si", "Si", "Si", "V", "Si", "V", "Si", "V", "Si", "V", "V", "V", "V", "Si", "Si", "Si", "Si", "Si", "Si", "N", "N", "N", "N", "N", "N", "N", "N", "N", "Al", "Al", "Al", "Al", "Al", "Al", "Al", "Al", "Al", "N", "N", "N", "N", "N", "N", "N", "N", "N", "Al", "Al", "Al", "Al", "Al", "Al", "Al", "Al", "Al", "N", "N", "N", "N", "N", "N", "N", "N", "N", "Al", "Al", "Al", "Al", "Al", "Al", "Al", "Al", "Al", "N", "N", "N", "N", "N", "N", "N", "N", "N", "Al", "Al", "Al", "Al", "Al", "Al", "Al", "Al", "Al", "N", "N", "N", "N", "N", "N", "N", "N", "N", "Al", "Al", "Al", "Al", "Al", "Al", "Al", "Al", "Al", "N", "N", "N", "N", "N", "N", "N", "N", "N", "Al", "Al", "Al", "Al", "Al", "Al", "Al", "Al", "Al", "N", "N", "N", "N", "N", "N", "N", "N", "N", "Al", "Al", "Al", "Al", "Al", "Al", "Al", "Al", "Al", "N", "N", "N", "N", "N", "N", "N", "N", "N", "Al", "Al", "Al", "Al", "Al", "Al", "Al", "Al", "Al", "N", "N", "N", "N", "N", "N", "N", "N", "N", "Al", "Al", "Al", "Al", "Al", "Al", "Al", "Al", "Al", "Si", "Si", "Si", "Si", "Si", "Si", "Si", "V", "V", "Si", "V", "V", "V", "Si", "Si", "Si", "Si", "Si", "V", "V", "V", "Si", "Si", "Si", "Si", "Si", "Si", "Si", "V", "V", "V", "V", "Si", "Si", "Si", "Si", "Si", "Si", "Si", "Si", "Si", "Si", "Si", "Si", "V", "V", "V", "V", "Si", "Si", "Si", "Si", "V", "V", "V", "V", "Si", "Si", "Si", "Si", "Si", "Si", "Si", "Si", "V", "V", "V", "V", "Si", "Si", "Si", "Si"], "cartesian_positions_angstrom": [[0.206, 2.904, -14.23], [2.634, 1.634, -14.202], [4.941, 5.651, -14.179], [7.125, 1.53, -14.162], [2.418, 6.896, -14.138], [0.325, 0.212, -14.162], [0.166, 5.728, -14.138], [4.873, 0.213, -14.169], [5.017, 2.845, -14.081], [-2.033, 4.259, -14.071], [-2.086, 6.91, -14.03], [2.509, 4.259, -14.009], [3.511, 5.836, -12.217], [-1.136, 2.453, -12.222], [1.402, 2.407, -12.183], [2.95, 0.34, -12.168], [0.139, 4.592, -12.123], [5.912, 4.952, -12.068], [6.647, 0.124, -12.052], [4.078, 3.303, -12.015], [9.088, 0.175, -11.836], [0.03, 5.319, -10.419], [-1.548, 8.04, -10.378], [-3.083, 5.344, -10.305], [4.578, 2.737, -10.304], [6.195, 0.028, -10.288], [7.761, 2.664, -10.258], [3.12, 5.454, -10.234], [1.563, 2.66, -10.193], [-4.632, 8.056, -10.083], [0.009, 7.126, -9.782], [6.173, 1.839, -9.71], [-1.526, 4.444, -9.698], [1.607, 4.473, -9.691], [-3.072, 7.133, -9.662], [3.089, 1.769, -9.646], [4.63, 4.528, -9.617], [0.001, 1.818, -9.593], [3.082, 7.189, -9.574], [-0.002, 7.155, -7.875], [6.186, 1.804, -7.82], [-1.546, 4.487, -7.818], [-3.085, 7.156, -7.793], [1.56, 4.488, -7.802], [3.115, 1.771, -7.78], [4.662, 4.489, -7.76], [-0.004, 1.798, -7.734], [3.093, 7.186, -7.728], [0.006, 5.377, -7.186], [6.187, 0.01, -7.178], [-1.538, 8.05, -7.171], [7.75, 2.691, -7.172], [1.558, 2.693, -7.164], [-3.091, 5.373, -7.156], [4.653, 2.688, -7.157], [0.01, -0.001, -7.153], [3.098, 5.384, -7.147], [0.006, -0.004, -5.274], [-1.561, 2.691, -5.287], [-3.102, 5.376, -5.28], [3.112, -0.007, -5.29], [1.557, 2.692, -5.281], [0.0, 5.381, -5.298], [6.199, 0.003, -5.292], [4.657, 2.69, -5.28], [3.104, 5.378, -5.272], [3.102, 7.176, -4.674], [6.208, 1.794, -4.668], [4.659, 4.483, -4.667], [-3.102, 7.17, -4.667], [-0.001, 1.794, -4.675], [-1.55, 4.481, -4.67], [0.0, 7.169, -4.667], [3.106, 1.79, -4.671], [1.552, 4.482, -4.669], [3.106, 7.173, -2.781], [6.212, 1.793, -2.781], [4.659, 4.483, -2.781], [-3.106, 7.173, -2.781], [0.0, 1.793, -2.781], [-1.553, 4.483, -2.781], [0.0, 7.173, -2.781], [3.106, 1.793, -2.781], [1.553, 4.483, -2.781], [0.0, 0.0, -2.193], [-1.553, 2.69, -2.193], [-3.106, 5.38, -2.193], [3.106, 0.0, -2.193], [1.553, 2.69, -2.193], [0.0, 5.38, -2.193], [6.212, 0.0, -2.193], [4.659, 2.69, -2.193], [3.106, 5.38, -2.193], [0.0, 0.0, -0.294], [-1.553, 2.69, -0.294], [-3.106, 5.38, -0.294], [3.106, 0.0, -0.294], [1.553, 2.69, -0.294], [0.0, 5.38, -0.294], [6.212, 0.0, -0.294], [4.659, 2.69, -0.294], [3.106, 5.38, -0.294], [3.106, 7.173, 0.294], [6.212, 1.793, 0.294], [4.659, 4.483, 0.294], [-3.106, 7.173, 0.294], [0.0, 1.793, 0.294], [-1.553, 4.483, 0.294], [0.0, 7.173, 0.294], [3.106, 1.793, 0.294], [1.553, 4.483, 0.294], [3.106, 7.173, 2.193], [6.212, 1.793, 2.193], [4.659, 4.483, 2.193], [-3.106, 7.173, 2.193], [0.0, 1.793, 2.193], [-1.553, 4.483, 2.193], [0.0, 7.173, 2.193], [3.106, 1.793, 2.193], [1.553, 4.483, 2.193], [0.0, 0.0, 2.781], [-1.553, 2.69, 2.781], [-3.106, 5.38, 2.781], [3.106, 0.0, 2.781], [1.553, 2.69, 2.781], [0.0, 5.38, 2.781], [6.212, 0.0, 2.781], [4.659, 2.69, 2.781], [3.106, 5.38, 2.781], [-0.001, 0.001, 4.687], [-1.558, 2.686, 4.69], [-3.107, 5.38, 4.686], [3.106, 0.001, 4.686], [1.553, 2.687, 4.688], [-0.001, 5.38, 4.689], [6.213, 0.006, 4.69], [4.665, 2.687, 4.691], [3.108, 5.381, 4.688], [3.104, 7.177, 5.263], [6.212, 1.793, 5.285], [4.66, 4.48, 5.262], [-3.107, 7.174, 5.259], [-0.005, 1.793, 5.262], [-1.557, 4.479, 5.257], [0.002, 7.178, 5.257], [3.11, 1.794, 5.262], [1.555, 4.482, 5.256], [-1.558, 4.475, 7.168], [1.556, 4.483, 7.165], [0.006, 7.182, 7.168], [4.662, 4.477, 7.174], [-3.107, 7.175, 7.17], [3.114, 1.796, 7.173], [-0.008, 1.795, 7.176], [3.101, 7.18, 7.177], [6.215, 1.793, 7.235], [-0.005, 5.384, 7.702], [1.554, 2.684, 7.721], [3.112, 5.384, 7.723], [3.108, 0.002, 7.731], [6.212, 5.38, 7.732], [9.316, 0.002, 7.739], [1.552, 8.056, 7.771], [-1.54, 2.7, 7.772], [4.649, 2.698, 7.773], [-0.008, 5.384, 9.598], [1.55, 2.683, 9.63], [3.11, 5.386, 9.633], [-1.55, 8.068, 9.643], [-3.102, 5.381, 9.644], [9.314, 0.004, 9.657], [4.645, 2.699, 9.733], [1.546, 8.046, 9.745], [-1.535, 2.709, 9.749], [1.543, 4.488, 10.171], [6.215, 1.793, 10.281], [-3.105, 7.175, 10.25], [-0.038, 7.14, 10.267], [-1.545, 4.533, 10.271], [3.072, 1.78, 10.282], [4.656, 4.519, 10.286], [3.134, 7.156, 10.289], [0.031, 1.777, 10.29], [1.552, 1.786, 12.667], [-0.866, 5.894, 12.665], [3.877, 5.83, 12.669], [1.474, 4.508, 12.69], [8.482, 0.467, 12.712], [6.12, 4.512, 12.716], [3.802, 0.498, 12.719], [-0.872, 3.14, 12.749], [1.496, 7.242, 12.758], [6.157, 1.82, 12.803], [3.852, 3.151, 12.808], [-3.167, 7.198, 12.944], [0.331, 5.18, 14.794], [0.334, 2.464, 14.779], [2.663, 6.496, 14.784], [2.641, 3.885, 14.793], [-2.002, 3.853, 14.796], [0.328, 7.9, 14.803], [4.983, 5.2, 14.842], [7.314, 1.146, 14.842], [2.646, 1.14, 14.844], [4.971, 2.471, 14.839], [-1.962, 6.476, 14.851], [-4.367, 7.92, 14.86], [1.469, 0.48, 16.918], [-0.863, 4.524, 16.886], [6.119, 0.483, 16.901], [3.784, 4.518, 16.899], [3.807, 7.197, 16.908], [6.151, 3.17, 16.897], [-0.834, 7.202, 16.907], [1.487, 3.168, 16.888], [-3.15, 5.849, 16.917], [-0.805, 1.821, 16.896], [1.514, 5.848, 16.886], [3.837, 1.81, 16.915], [3.793, 5.841, 18.98], [6.126, 1.808, 18.975], [-0.86, 5.835, 18.978], [1.467, 1.813, 18.977], [3.848, 0.486, 18.989], [1.513, 4.53, 18.973], [8.499, 0.494, 18.977], [6.176, 4.524, 18.981], [-3.167, 7.201, 19.0], [-0.839, 3.169, 18.979], [1.49, 7.199, 18.986], [3.819, 3.167, 18.989], [-4.339, 7.912, 21.059], [-2.004, 3.862, 21.062], [0.331, 7.903, 21.07], [2.646, 3.869, 21.058], [2.654, 1.147, 21.057], [0.325, 5.18, 21.071], [7.309, 1.15, 21.058], [4.982, 5.184, 21.056], [-1.99, 6.497, 21.06], [0.327, 2.474, 21.052], [2.653, 6.496, 21.061], [4.992, 2.465, 21.056], [1.471, 0.465, 23.146], [-0.894, 4.538, 23.143], [6.131, 0.493, 23.154], [3.816, 4.492, 23.123], [3.807, 7.223, 23.134], [6.144, 3.162, 23.143], [-0.839, 7.192, 23.155], [1.493, 3.145, 23.14], [-3.161, 5.9, 23.129], [-0.817, 1.824, 23.107], [1.518, 5.86, 23.148], [3.84, 1.809, 23.122]]}, "structure_relaxed_in_r2scan": {"lattice_angstrom": [[9.318, 0.0, 0.0], [-4.659, 8.069, 0.0], [-6.366, 3.325, 39.37]], "species": ["Si", "Si", "Si", "Si", "Si", "V", "Si", "V", "Si", "V", "Si", "V", "V", "V", "V", "Si", "Si", "Si", "Si", "Si", "Si", "N", "N", "N", "N", "N", "N", "N", "N", "N", "Al", "Al", "Al", "Al", "Al", "Al", "Al", "Al", "Al", "N", "N", "N", "N", "N", "N", "N", "N", "N", "Al", "Al", "Al", "Al", "Al", "Al", "Al", "Al", "Al", "N", "N", "N", "N", "N", "N", "N", "N", "N", "Al", "Al", "Al", "Al", "Al", "Al", "Al", "Al", "Al", "N", "N", "N", "N", "N", "N", "N", "N", "N", "Al", "Al", "Al", "Al", "Al", "Al", "Al", "Al", "Al", "N", "N", "N", "N", "N", "N", "N", "N", "N", "Al", "Al", "Al", "Al", "Al", "Al", "Al", "Al", "Al", "N", "N", "N", "N", "N", "N", "N", "N", "N", "Al", "Al", "Al", "Al", "Al", "Al", "Al", "Al", "Al", "N", "N", "N", "N", "N", "N", "N", "N", "N", "Al", "Al", "Al", "Al", "Al", "Al", "Al", "Al", "Al", "N", "N", "N", "N", "N", "N", "N", "N", "N", "Al", "Al", "Al", "Al", "Al", "Al", "Al", "Al", "Al", "N", "N", "N", "N", "N", "N", "N", "N", "N", "Al", "Al", "Al", "Al", "Al", "Al", "Al", "Al", "Al", "Si", "Si", "Si", "Si", "Si", "Si", "Si", "V", "V", "Si", "V", "V", "V", "Si", "Si", "Si", "Si", "Si", "V", "V", "V", "Si", "Si", "Si", "Si", "Si", "Si", "Si", "V", "V", "V", "V", "Si", "Si", "Si", "Si", "Si", "Si", "Si", "Si", "Si", "Si", "Si", "Si", "V", "V", "V", "V", "Si", "Si", "Si", "Si", "V", "V", "V", "V", "Si", "Si", "Si", "Si", "Si", "Si", "Si", "Si", "V", "V", "V", "V", "Si", "Si", "Si", "Si"], "cartesian_positions_angstrom": [[0.177, 2.909, -14.199], [2.541, 1.572, -14.197], [4.898, 5.659, -14.14], [7.077, 1.53, -14.132], [2.393, 6.876, -14.086], [0.242, 0.225, -14.148], [0.127, 5.733, -14.114], [4.829, 0.215, -14.129], [4.96, 2.849, -14.062], [-2.071, 4.25, -14.005], [-2.134, 6.975, -13.997], [2.491, 4.248, -13.956], [3.498, 5.83, -12.194], [-1.133, 2.38, -12.205], [1.398, 2.429, -12.16], [3.294, 0.54, -12.145], [0.143, 4.576, -12.114], [5.851, 4.913, -12.057], [6.627, 0.104, -12.012], [3.99, 3.146, -11.965], [8.998, 0.091, -11.8], [0.024, 5.313, -10.395], [-1.519, 8.063, -10.368], [-3.092, 5.346, -10.301], [4.586, 2.745, -10.23], [6.188, 0.027, -10.235], [7.751, 2.659, -10.212], [3.102, 5.441, -10.156], [1.554, 2.666, -10.129], [-4.628, 8.062, -10.045], [0.009, 7.118, -9.771], [6.171, 1.838, -9.687], [-1.534, 4.441, -9.712], [1.594, 4.471, -9.675], [-3.057, 7.145, -9.696], [3.083, 1.777, -9.63], [4.623, 4.534, -9.62], [-0.006, 1.823, -9.599], [3.081, 7.177, -9.578], [0.001, 7.151, -7.84], [6.185, 1.805, -7.778], [-1.549, 4.485, -7.8], [-3.077, 7.16, -7.791], [1.553, 4.49, -7.76], [3.112, 1.77, -7.742], [4.667, 4.494, -7.734], [-0.006, 1.799, -7.707], [3.091, 7.191, -7.704], [0.0, 5.374, -7.183], [6.189, 0.011, -7.177], [-1.536, 8.048, -7.173], [7.751, 2.69, -7.177], [1.553, 2.693, -7.169], [-3.089, 5.379, -7.166], [4.651, 2.694, -7.157], [0.014, -0.001, -7.172], [3.099, 5.388, -7.158], [0.011, -0.004, -5.27], [-1.562, 2.694, -5.274], [-3.1, 5.378, -5.271], [3.112, -0.007, -5.277], [1.556, 2.691, -5.268], [-0.0, 5.381, -5.282], [6.198, 0.002, -5.276], [4.657, 2.693, -5.264], [3.102, 5.381, -5.262], [3.106, 7.178, -4.687], [6.208, 1.794, -4.678], [4.657, 4.486, -4.679], [-3.102, 7.17, -4.676], [-0.002, 1.794, -4.688], [-1.55, 4.483, -4.677], [-0.001, 7.169, -4.673], [3.105, 1.792, -4.68], [1.553, 4.482, -4.679], [3.106, 7.173, -2.781], [6.212, 1.793, -2.781], [4.659, 4.483, -2.781], [-3.106, 7.173, -2.781], [0.0, 1.793, -2.781], [-1.553, 4.483, -2.781], [0.0, 7.173, -2.781], [3.106, 1.793, -2.781], [1.553, 4.483, -2.781], [0.0, 0.0, -2.193], [-1.553, 2.69, -2.193], [-3.106, 5.38, -2.193], [3.106, 0.0, -2.193], [1.553, 2.69, -2.193], [0.0, 5.38, -2.193], [6.212, 0.0, -2.193], [4.659, 2.69, -2.193], [3.106, 5.38, -2.193], [0.0, 0.0, -0.294], [-1.553, 2.69, -0.294], [-3.106, 5.38, -0.294], [3.106, 0.0, -0.294], [1.553, 2.69, -0.294], [0.0, 5.38, -0.294], [6.212, 0.0, -0.294], [4.659, 2.69, -0.294], [3.106, 5.38, -0.294], [3.106, 7.173, 0.294], [6.212, 1.793, 0.294], [4.659, 4.483, 0.294], [-3.106, 7.173, 0.294], [0.0, 1.793, 0.294], [-1.553, 4.483, 0.294], [0.0, 7.173, 0.294], [3.106, 1.793, 0.294], [1.553, 4.483, 0.294], [3.106, 7.173, 2.193], [6.212, 1.793, 2.193], [4.659, 4.483, 2.193], [-3.106, 7.173, 2.193], [0.0, 1.793, 2.193], [-1.553, 4.483, 2.193], [0.0, 7.173, 2.193], [3.106, 1.793, 2.193], [1.553, 4.483, 2.193], [0.0, 0.0, 2.781], [-1.553, 2.69, 2.781], [-3.106, 5.38, 2.781], [3.106, 0.0, 2.781], [1.553, 2.69, 2.781], [0.0, 5.38, 2.781], [6.212, 0.0, 2.781], [4.659, 2.69, 2.781], [3.106, 5.38, 2.781], [0.001, -0.001, 4.68], [-1.549, 2.679, 4.679], [-3.105, 5.378, 4.677], [3.107, -0.002, 4.676], [1.553, 2.682, 4.679], [0.002, 5.377, 4.677], [6.223, 0.002, 4.68], [4.668, 2.684, 4.681], [3.114, 5.383, 4.679], [3.112, 7.176, 5.286], [6.221, 1.789, 5.292], [4.663, 4.477, 5.271], [-3.107, 7.172, 5.269], [-0.0, 1.786, 5.285], [-1.553, 4.471, 5.259], [0.01, 7.178, 5.257], [3.113, 1.792, 5.269], [1.562, 4.478, 5.254], [-1.551, 4.46, 7.148], [1.567, 4.476, 7.138], [0.02, 7.18, 7.144], [4.662, 4.471, 7.167], [-3.108, 7.171, 7.166], [3.119, 1.793, 7.163], [-0.001, 1.782, 7.197], [3.116, 7.18, 7.198], [6.229, 1.784, 7.208], [0.005, 5.376, 7.69], [1.562, 2.688, 7.742], [3.111, 5.375, 7.749], [3.118, -0.008, 7.732], [6.222, 5.37, 7.737], [9.333, -0.008, 7.809], [1.556, 8.058, 7.81], [-1.541, 2.691, 7.815], [4.67, 2.682, 7.78], [0.009, 5.372, 9.537], [1.566, 2.694, 9.631], [3.107, 5.374, 9.643], [-1.535, 8.062, 9.604], [-3.098, 5.36, 9.611], [9.346, -0.013, 9.765], [4.671, 2.679, 9.69], [1.559, 8.044, 9.753], [-1.525, 2.693, 9.766], [1.534, 4.492, 10.192], [6.227, 1.781, 10.36], [-3.021, 7.12, 10.296], [-0.048, 7.103, 10.27], [-1.517, 4.559, 10.273], [3.1, 1.774, 10.243], [4.666, 4.491, 10.254], [3.128, 7.139, 10.342], [0.055, 1.796, 10.341], [0.882, 2.244, 12.724], [-1.481, 6.226, 12.488], [3.154, 6.199, 12.744], [0.871, 4.87, 12.607], [7.735, 0.881, 12.825], [5.392, 4.908, 12.679], [3.106, 0.931, 12.662], [-1.541, 3.484, 12.798], [0.862, 7.632, 12.812], [5.499, 2.186, 12.803], [3.16, 3.552, 12.891], [-3.9, 7.619, 12.798], [-0.361, 5.576, 14.751], [-0.361, 2.833, 14.804], [1.982, 6.882, 14.816], [1.953, 4.276, 14.815], [-2.701, 4.274, 14.793], [-0.371, 8.307, 14.803], [4.309, 5.552, 14.859], [6.626, 1.528, 14.918], [1.982, 1.536, 14.846], [4.315, 2.829, 14.866], [-2.657, 6.848, 14.753], [-5.007, 8.287, 14.836], [0.785, 0.858, 16.916], [-1.539, 4.9, 16.888], [5.414, 0.845, 16.929], [3.106, 4.899, 16.917], [3.132, 7.586, 16.914], [5.486, 3.546, 16.918], [-1.526, 7.58, 16.899], [0.817, 3.543, 16.903], [-3.792, 6.239, 16.901], [-1.466, 2.201, 16.929], [0.826, 6.218, 16.894], [3.164, 2.197, 16.931], [3.11, 6.215, 18.999], [5.451, 2.186, 18.999], [-1.546, 6.214, 18.992], [0.784, 2.182, 18.997], [3.183, 0.863, 19.006], [0.848, 4.91, 18.993], [7.838, 0.868, 19.004], [5.508, 4.918, 18.993], [-3.84, 7.581, 19.01], [-1.515, 3.549, 19.005], [0.812, 7.572, 19.014], [3.142, 3.549, 19.01], [-5.01, 8.299, 21.095], [-2.682, 4.26, 21.086], [-0.344, 8.294, 21.114], [1.971, 4.259, 21.087], [1.979, 1.52, 21.09], [-0.349, 5.56, 21.096], [6.637, 1.53, 21.087], [4.309, 5.563, 21.086], [-2.665, 6.868, 21.091], [-0.343, 2.838, 21.087], [1.986, 6.868, 21.096], [4.315, 2.828, 21.082], [0.787, 0.853, 23.191], [-1.567, 4.905, 23.181], [5.454, 0.872, 23.229], [3.129, 4.892, 23.157], [3.138, 7.613, 23.179], [5.456, 3.536, 23.164], [-1.506, 7.572, 23.199], [0.82, 3.525, 23.184], [-3.828, 6.279, 23.176], [-1.485, 2.204, 23.146], [0.84, 6.254, 23.184], [3.178, 2.174, 23.161]]}}, {"contact_face": "(0001)", "contact_strains_percent": [4.7, 4.7], "area_angstrom2": 58.5, "formula": "Al63N63Si47V23", "electron_barrier_eV": 2.86, "hole_barrier_eV": 2.75, "interface_energy_J_per_m2": 2.55, "rough_electron_barrier_at_the_opposite_face_eV": 1.76, "k_mesh": [4, 4, 1], "largest_force_eV_per_angstrom": 0.17, "relaxation_settled": true, "thickest_mixed_layer_angstrom": 0.0, "contact_atoms": 70, "contact_atoms_over_3.6_angstrom_from_the_semiconductors": 54, "structure_from_the_learned_potential": {"lattice_angstrom": [[-1.553, 8.069, 0.0], [-6.212, -5.38, 0.0], [-0.728, -4.529, 39.222]], "species": ["Si", "Si", "V", "Si", "Si", "Si", "Si", "V", "V", "V", "V", "Si", "Si", "Si", "Si", "Si", "N", "N", "N", "N", "N", "N", "N", "Al", "Al", "Al", "Al", "Al", "Al", "Al", "N", "N", "N", "N", "N", "N", "N", "Al", "Al", "Al", "Al", "Al", "Al", "Al", "N", "N", "N", "N", "N", "N", "N", "Al", "Al", "Al", "Al", "Al", "Al", "Al", "N", "N", "N", "N", "N", "N", "N", "Al", "Al", "Al", "Al", "Al", "Al", "Al", "N", "N", "N", "N", "N", "N", "N", "Al", "Al", "Al", "Al", "Al", "Al", "Al", "N", "N", "N", "N", "N", "N", "N", "Al", "Al", "Al", "Al", "Al", "Al", "Al", "N", "N", "N", "N", "N", "N", "N", "Al", "Al", "Al", "Al", "Al", "Al", "Al", "N", "N", "N", "N", "N", "N", "N", "Al", "Al", "Al", "Al", "Al", "Al", "Al", "N", "N", "N", "N", "N", "N", "N", "Al", "Al", "Al", "Al", "Al", "Al", "Al", "Si", "Si", "Si", "Si", "Si", "V", "Si", "V", "V", "V", "Si", "Si", "V", "Si", "V", "Si", "Si", "Si", "Si", "Si", "Si", "Si", "Si", "Si", "V", "V", "V", "Si", "Si", "Si", "V", "V", "V", "Si", "Si", "Si", "V", "V", "V", "Si", "Si", "Si", "Si", "Si", "Si", "Si", "Si", "Si", "Si", "Si", "Si", "V", "V", "V"], "cartesian_positions_angstrom": [[-1.294, 0.24, -14.23], [-6.419, 2.089, -14.214], [-2.221, 5.681, -14.132], [-3.473, -1.52, -14.072], [-4.184, 3.925, -14.064], [-5.948, -0.717, -14.068], [-1.755, 3.096, -14.074], [-5.487, -3.332, -14.07], [-3.902, 1.114, -13.995], [-5.171, 2.746, -12.212], [-7.759, 2.578, -12.201], [-6.317, 0.526, -12.115], [-1.318, 2.005, -12.087], [-3.407, 5.759, -12.029], [-2.733, -0.004, -12.011], [-4.318, -2.987, -12.009], [-1.525, 2.651, -10.382], [-6.22, -0.017, -10.363], [-4.667, 2.688, -10.282], [-3.114, 5.385, -10.263], [-4.653, -2.67, -10.254], [-3.112, 0.018, -10.232], [-1.561, 8.055, -10.155], [-1.55, 4.457, -9.749], [-4.671, -0.881, -9.683], [-3.123, 1.817, -9.681], [-6.22, 1.794, -9.649], [-6.192, -3.61, -9.638], [-4.651, 4.461, -9.638], [-1.54, -0.891, -9.596], [-1.552, 4.471, -7.853], [-4.667, -0.89, -7.808], [-3.097, 1.805, -7.805], [-6.204, 1.777, -7.778], [-6.209, -3.574, -7.774], [-4.658, 4.48, -7.775], [-1.563, -0.904, -7.743], [-6.22, -0.01, -7.171], [-1.551, 2.695, -7.166], [-3.114, 0.008, -7.164], [-3.099, 5.368, -7.163], [-7.761, 2.689, -7.163], [-4.656, -2.681, -7.16], [-4.657, 2.684, -7.16], [-4.656, -2.686, -5.282], [-6.217, -0.007, -5.29], [-3.112, 0.003, -5.284], [-4.658, 2.687, -5.282], [0.002, 0.001, -5.282], [-1.554, 2.693, -5.287], [-3.1, 5.372, -5.284], [-6.211, -3.586, -4.67], [-1.553, 4.481, -4.662], [-4.661, -0.895, -4.666], [-6.213, 1.79, -4.67], [-1.553, -0.897, -4.674], [-3.106, 1.794, -4.666], [-4.658, 4.481, -4.669], [-6.212, -3.586, -2.781], [-1.553, 4.483, -2.781], [-4.659, -0.897, -2.781], [-6.212, 1.793, -2.781], [-1.553, -0.897, -2.781], [-3.106, 1.793, -2.781], [-4.659, 4.483, -2.781], [-4.659, -2.69, -2.193], [-6.212, 0.0, -2.193], [-3.106, 0.0, -2.193], [-4.659, 2.69, -2.193], [0.0, 0.0, -2.193], [-1.553, 2.69, -2.193], [-3.106, 5.38, -2.193], [-4.659, -2.69, -0.294], [-6.212, 0.0, -0.294], [-3.106, 0.0, -0.294], [-4.659, 2.69, -0.294], [0.0, 0.0, -0.294], [-1.553, 2.69, -0.294], [-3.106, 5.38, -0.294], [-6.212, -3.586, 0.294], [-1.553, 4.483, 0.294], [-4.659, -0.897, 0.294], [-6.212, 1.793, 0.294], [-1.553, -0.897, 0.294], [-3.106, 1.793, 0.294], [-4.659, 4.483, 0.294], [-6.212, -3.586, 2.193], [-1.553, 4.483, 2.193], [-4.659, -0.897, 2.193], [-6.212, 1.793, 2.193], [-1.553, -0.897, 2.193], [-3.106, 1.793, 2.193], [-4.659, 4.483, 2.193], [-4.659, -2.69, 2.781], [-6.212, 0.0, 2.781], [-3.106, 0.0, 2.781], [-4.659, 2.69, 2.781], [0.0, 0.0, 2.781], [-1.553, 2.69, 2.781], [-3.106, 5.38, 2.781], [-4.659, -2.686, 4.687], [-6.206, -0.004, 4.691], [-3.112, -0.002, 4.688], [-4.659, 2.692, 4.691], [-0.001, 0.002, 4.688], [-1.551, 2.687, 4.689], [-3.107, 5.381, 4.687], [-6.206, -3.584, 5.264], [-1.553, 4.484, 5.256], [-4.656, -0.901, 5.279], [-6.214, 1.79, 5.258], [-1.557, -0.894, 5.259], [-3.106, 1.791, 5.259], [-4.662, 4.488, 5.262], [-1.555, 4.486, 7.162], [-6.218, 1.787, 7.168], [-1.561, -0.889, 7.168], [-3.103, 1.792, 7.172], [-4.666, 4.492, 7.178], [-6.199, -3.581, 7.182], [-4.65, -0.908, 7.216], [-4.663, 2.692, 7.714], [-0.007, -0.0, 7.726], [-3.106, 5.387, 7.729], [-1.548, 2.696, 7.722], [-6.218, -0.005, 7.744], [-3.097, 0.009, 7.763], [-4.656, -2.701, 7.783], [-4.676, 2.695, 9.612], [-3.105, 5.39, 9.637], [-1.542, 2.698, 9.63], [-0.016, -0.004, 9.641], [-6.22, -0.011, 9.662], [-3.086, 0.03, 9.718], [-4.661, -2.711, 9.798], [-6.229, 1.793, 10.216], [-3.116, 1.87, 10.225], [-4.651, -0.868, 10.279], [-1.569, 4.476, 10.265], [-4.611, 4.458, 10.274], [-1.537, -0.91, 10.296], [-6.256, -3.614, 10.292], [-3.535, 3.676, 12.595], [-0.93, 3.074, 12.678], [-0.43, 0.317, 12.698], [-5.691, 1.999, 12.697], [-2.526, -1.636, 12.728], [-4.596, -3.303, 12.721], [-5.04, -0.63, 12.772], [-3.028, 1.07, 12.834], [-1.468, 5.627, 12.849], [-2.271, 3.367, 14.771], [-4.826, 4.234, 14.736], [-5.881, -2.887, 14.758], [-6.923, 2.486, 14.795], [-2.796, 6.083, 14.791], [-3.791, -1.126, 14.819], [-4.357, 1.612, 14.785], [-1.71, 0.656, 14.79], [-6.379, -0.236, 14.807], [-1.755, 6.956, 16.854], [-3.314, 2.477, 16.849], [-4.877, -2.016, 16.852], [-1.212, 4.255, 16.854], [-2.75, -0.212, 16.862], [-5.847, 3.379, 16.842], [-3.812, 5.158, 16.847], [-5.364, 0.679, 16.856], [-0.703, 1.58, 16.849], [-5.605, 2.047, 18.912], [-0.939, 2.937, 18.918], [-2.502, -1.548, 18.917], [-1.478, 5.609, 18.927], [-3.034, 1.129, 18.926], [-4.585, -3.356, 18.926], [-3.57, 3.8, 18.916], [-5.118, -0.684, 18.916], [-0.457, 0.214, 18.913], [-6.912, 2.466, 20.986], [-2.256, 3.369, 20.983], [-3.814, -1.118, 20.99], [-2.78, 6.079, 20.977], [-4.346, 1.596, 20.98], [-5.877, -2.876, 20.995], [-6.381, -0.247, 20.984], [-1.728, 0.663, 20.969], [-4.841, 4.234, 20.991], [-1.766, 6.949, 23.039], [-3.295, 2.441, 23.016], [-4.862, -2.019, 23.088], [-1.213, 4.298, 23.034], [-2.732, -0.218, 23.016], [-5.867, 3.366, 23.066], [-3.823, 5.188, 23.051], [-5.363, 0.665, 23.064], [-0.69, 1.549, 23.04]]}, "structure_relaxed_in_r2scan": {"lattice_angstrom": [[-1.553, 8.069, 0.0], [-6.212, -5.38, 0.0], [-0.701, -4.342, 39.253]], "species": ["Si", "Si", "V", "Si", "Si", "Si", "Si", "V", "V", "V", "V", "Si", "Si", "Si", "Si", "Si", "N", "N", "N", "N", "N", "N", "N", "Al", "Al", "Al", "Al", "Al", "Al", "Al", "N", "N", "N", "N", "N", "N", "N", "Al", "Al", "Al", "Al", "Al", "Al", "Al", "N", "N", "N", "N", "N", "N", "N", "Al", "Al", "Al", "Al", "Al", "Al", "Al", "N", "N", "N", "N", "N", "N", "N", "Al", "Al", "Al", "Al", "Al", "Al", "Al", "N", "N", "N", "N", "N", "N", "N", "Al", "Al", "Al", "Al", "Al", "Al", "Al", "N", "N", "N", "N", "N", "N", "N", "Al", "Al", "Al", "Al", "Al", "Al", "Al", "N", "N", "N", "N", "N", "N", "N", "Al", "Al", "Al", "Al", "Al", "Al", "Al", "N", "N", "N", "N", "N", "N", "N", "Al", "Al", "Al", "Al", "Al", "Al", "Al", "N", "N", "N", "N", "N", "N", "N", "Al", "Al", "Al", "Al", "Al", "Al", "Al", "Si", "Si", "Si", "Si", "Si", "V", "Si", "V", "V", "V", "Si", "Si", "V", "Si", "V", "Si", "Si", "Si", "Si", "Si", "Si", "Si", "Si", "Si", "V", "V", "V", "Si", "Si", "Si", "V", "V", "V", "Si", "Si", "Si", "V", "V", "V", "Si", "Si", "Si", "Si", "Si", "Si", "Si", "Si", "Si", "Si", "Si", "Si", "V", "V", "V"], "cartesian_positions_angstrom": [[-1.321, 0.147, -14.17], [-6.445, 2.008, -14.178], [-2.211, 5.611, -14.061], [-3.468, -1.643, -14.025], [-4.201, 3.819, -14.07], [-5.954, -0.814, -14.043], [-1.739, 3.013, -14.054], [-5.509, -3.446, -14.003], [-3.963, 0.966, -13.93], [-5.144, 2.718, -12.175], [-7.766, 2.581, -12.174], [-6.231, 0.506, -12.126], [-1.318, 1.984, -12.047], [-3.455, 5.79, -11.997], [-2.732, 0.003, -11.97], [-4.305, -3.064, -11.962], [-1.528, 2.652, -10.344], [-6.214, -0.026, -10.348], [-4.662, 2.67, -10.21], [-3.125, 5.387, -10.228], [-4.665, -2.679, -10.213], [-3.112, 0.012, -10.175], [-1.568, 8.049, -10.093], [-1.554, 4.462, -9.761], [-4.674, -0.889, -9.674], [-3.123, 1.808, -9.659], [-6.22, 1.786, -9.663], [-6.201, -3.616, -9.623], [-4.656, 4.445, -9.646], [-1.547, -0.894, -9.586], [-1.553, 4.468, -7.833], [-4.668, -0.896, -7.778], [-3.09, 1.8, -7.765], [-6.205, 1.765, -7.753], [-6.209, -3.578, -7.742], [-4.661, 4.474, -7.752], [-1.565, -0.912, -7.711], [-6.222, -0.016, -7.172], [-1.548, 2.695, -7.163], [-3.114, 0.002, -7.164], [-3.101, 5.36, -7.168], [-7.759, 2.68, -7.174], [-4.653, -2.686, -7.162], [-4.66, 2.677, -7.17], [-4.654, -2.689, -5.27], [-6.218, -0.011, -5.276], [-3.112, -0.0, -5.271], [-4.659, 2.683, -5.273], [0.003, -0.002, -5.273], [-1.553, 2.691, -5.272], [-3.1, 5.367, -5.272], [-6.209, -3.589, -4.679], [-1.553, 4.478, -4.668], [-4.661, -0.898, -4.674], [-6.213, 1.788, -4.681], [-1.552, -0.9, -4.685], [-3.107, 1.791, -4.676], [-4.657, 4.477, -4.678], [-6.212, -3.586, -2.781], [-1.553, 4.483, -2.781], [-4.659, -0.897, -2.781], [-6.212, 1.793, -2.781], [-1.553, -0.897, -2.781], [-3.106, 1.793, -2.781], [-4.659, 4.483, -2.781], [-4.659, -2.69, -2.193], [-6.212, 0.0, -2.193], [-3.106, 0.0, -2.193], [-4.659, 2.69, -2.193], [0.0, 0.0, -2.193], [-1.553, 2.69, -2.193], [-3.106, 5.38, -2.193], [-4.659, -2.69, -0.294], [-6.212, 0.0, -0.294], [-3.106, 0.0, -0.294], [-4.659, 2.69, -0.294], [0.0, 0.0, -0.294], [-1.553, 2.69, -0.294], [-3.106, 5.38, -0.294], [-6.212, -3.586, 0.294], [-1.553, 4.483, 0.294], [-4.659, -0.897, 0.294], [-6.212, 1.793, 0.294], [-1.553, -0.897, 0.294], [-3.106, 1.793, 0.294], [-4.659, 4.483, 0.294], [-6.212, -3.586, 2.193], [-1.553, 4.483, 2.193], [-4.659, -0.897, 2.193], [-6.212, 1.793, 2.193], [-1.553, -0.897, 2.193], [-3.106, 1.793, 2.193], [-4.659, 4.483, 2.193], [-4.659, -2.69, 2.781], [-6.212, 0.0, 2.781], [-3.106, 0.0, 2.781], [-4.659, 2.69, 2.781], [0.0, 0.0, 2.781], [-1.553, 2.69, 2.781], [-3.106, 5.38, 2.781], [-4.656, -2.688, 4.676], [-6.204, -0.007, 4.678], [-3.108, -0.004, 4.676], [-4.656, 2.687, 4.678], [0.002, -0.002, 4.676], [-1.548, 2.685, 4.677], [-3.104, 5.377, 4.675], [-6.203, -3.588, 5.275], [-1.549, 4.48, 5.27], [-4.651, -0.901, 5.292], [-6.21, 1.786, 5.27], [-1.555, -0.898, 5.27], [-3.102, 1.786, 5.272], [-4.659, 4.483, 5.272], [-1.549, 4.48, 7.16], [-6.211, 1.777, 7.159], [-1.559, -0.896, 7.161], [-3.097, 1.785, 7.166], [-4.662, 4.483, 7.165], [-6.196, -3.591, 7.171], [-4.642, -0.906, 7.204], [-4.658, 2.684, 7.74], [-0.002, -0.014, 7.749], [-3.105, 5.379, 7.754], [-1.54, 2.688, 7.752], [-6.21, -0.012, 7.776], [-3.088, 0.005, 7.802], [-4.651, -2.705, 7.802], [-4.672, 2.684, 9.609], [-3.111, 5.377, 9.634], [-1.525, 2.685, 9.635], [-0.011, -0.03, 9.633], [-6.204, -0.023, 9.673], [-3.073, 0.025, 9.737], [-4.655, -2.711, 9.744], [-6.218, 1.782, 10.249], [-3.108, 1.882, 10.271], [-4.635, -0.888, 10.305], [-1.57, 4.466, 10.292], [-4.625, 4.446, 10.306], [-1.525, -0.934, 10.339], [-6.227, -3.641, 10.292], [-3.405, 3.736, 12.542], [-0.905, 3.112, 12.689], [-0.406, 0.49, 12.694], [-5.708, 2.161, 12.67], [-2.55, -1.724, 12.734], [-4.592, -3.245, 12.733], [-5.032, -0.635, 12.763], [-2.998, 1.097, 12.858], [-1.489, 5.652, 12.875], [-2.244, 3.478, 14.803], [-4.808, 4.286, 14.741], [-5.851, -2.791, 14.795], [-6.911, 2.54, 14.821], [-2.776, 6.191, 14.823], [-3.778, -1.01, 14.842], [-4.336, 1.73, 14.787], [-1.691, 0.754, 14.82], [-6.36, -0.175, 14.819], [-1.756, 7.041, 16.89], [-3.31, 2.565, 16.882], [-4.863, -1.925, 16.888], [-1.165, 4.345, 16.891], [-2.706, -0.123, 16.891], [-5.813, 3.461, 16.868], [-3.805, 5.245, 16.878], [-5.329, 0.765, 16.878], [-0.664, 1.666, 16.889], [-5.578, 2.145, 18.955], [-0.91, 3.037, 18.966], [-2.476, -1.449, 18.963], [-1.452, 5.697, 18.974], [-3.02, 1.219, 18.963], [-4.564, -3.272, 18.967], [-3.558, 3.872, 18.967], [-5.106, -0.601, 18.961], [-0.445, 0.286, 18.961], [-6.895, 2.562, 21.054], [-2.229, 3.462, 21.06], [-3.794, -1.032, 21.059], [-2.765, 6.183, 21.03], [-4.323, 1.704, 21.03], [-5.859, -2.768, 21.049], [-6.359, -0.18, 21.04], [-1.707, 0.743, 21.02], [-4.822, 4.304, 21.055], [-1.766, 7.033, 23.098], [-3.3, 2.533, 23.099], [-4.838, -1.948, 23.148], [-1.191, 4.41, 23.105], [-2.704, -0.098, 23.08], [-5.842, 3.451, 23.149], [-3.804, 5.295, 23.125], [-5.336, 0.765, 23.114], [-0.675, 1.636, 23.111]]}}, {"contact_face": "(0001)", "contact_strains_percent": [4.7, 4.7], "area_angstrom2": 58.5, "formula": "Al63N63Si54V25", "electron_barrier_eV": 2.67, "hole_barrier_eV": 2.94, "interface_energy_J_per_m2": 2.61, "rough_electron_barrier_at_the_opposite_face_eV": 1.51, "k_mesh": [4, 4, 1], "largest_force_eV_per_angstrom": 0.112, "relaxation_settled": true, "thickest_mixed_layer_angstrom": 0.0, "contact_atoms": 79, "contact_atoms_over_3.6_angstrom_from_the_semiconductors": 63, "structure_from_the_learned_potential": {"lattice_angstrom": [[-1.553, -8.069, 0.0], [6.212, -5.38, 0.0], [1.718, 2.614, 41.301]], "species": ["Si", "Si", "V", "V", "Si", "Si", "Si", "Si", "V", "V", "Si", "Si", "Si", "Si", "Si", "Si", "N", "N", "N", "N", "N", "N", "N", "Al", "Al", "Al", "Al", "Al", "Al", "Al", "N", "N", "N", "N", "N", "N", "N", "Al", "Al", "Al", "Al", "Al", "Al", "Al", "N", "N", "N", "N", "N", "N", "N", "Al", "Al", "Al", "Al", "Al", "Al", "Al", "N", "N", "N", "N", "N", "N", "N", "Al", "Al", "Al", "Al", "Al", "Al", "Al", "N", "N", "N", "N", "N", "N", "N", "Al", "Al", "Al", "Al", "Al", "Al", "Al", "N", "N", "N", "N", "N", "N", "N", "Al", "Al", "Al", "Al", "Al", "Al", "Al", "N", "N", "N", "N", "N", "N", "N", "Al", "Al", "Al", "Al", "Al", "Al", "Al", "N", "N", "N", "N", "N", "N", "N", "Al", "Al", "Al", "Al", "Al", "Al", "Al", "N", "N", "N", "N", "N", "N", "N", "Al", "Al", "Al", "Al", "Al", "Al", "Al", "Si", "Si", "Si", "Si", "Si", "Si", "V", "V", "V", "V", "Si", "Si", "Si", "Si", "V", "Si", "V", "Si", "Si", "Si", "Si", "V", "V", "V", "Si", "Si", "Si", "Si", "Si", "Si", "Si", "Si", "Si", "V", "V", "V", "V", "V", "V", "Si", "Si", "Si", "Si", "Si", "Si", "Si", "Si", "Si", "V", "V", "V", "Si", "Si", "Si", "Si", "Si", "Si", "Si", "Si", "Si", "V", "V", "V"], "cartesian_positions_angstrom": [[1.293, -10.356, -14.238], [0.29, -3.117, -14.235], [-0.709, -8.487, -14.187], [2.301, -4.993, -14.192], [-0.325, -5.98, -14.047], [1.918, -7.498, -14.037], [4.373, -6.701, -14.044], [3.43, -12.151, -14.027], [3.907, -9.437, -13.96], [1.567, -2.698, -12.222], [0.24, -4.785, -12.126], [1.309, -8.668, -12.112], [2.693, -10.689, -12.021], [5.055, -8.142, -12.014], [3.078, -4.708, -12.022], [0.053, -0.703, -12.02], [0.019, -5.378, -10.395], [1.53, -8.079, -10.372], [6.193, -5.419, -10.329], [3.129, -5.344, -10.319], [3.121, -10.732, -10.259], [4.644, -8.094, -10.245], [1.556, -2.698, -10.095], [1.559, -6.284, -9.753], [4.677, -11.664, -9.752], [3.095, -8.952, -9.655], [4.639, -6.283, -9.66], [-0.006, -8.992, -9.625], [0.025, -3.589, -9.607], [3.099, -3.554, -9.587], [1.559, -6.279, -7.861], [4.67, -11.661, -7.859], [4.653, -6.279, -7.798], [3.094, -8.958, -7.793], [-0.002, -8.943, -7.764], [-0.015, -3.605, -7.752], [3.126, -3.594, -7.737], [0.002, -5.398, -7.176], [4.652, -13.439, -7.167], [3.125, -10.76, -7.166], [1.55, -8.058, -7.16], [3.101, -5.388, -7.16], [1.552, -2.688, -7.16], [4.652, -8.072, -7.152], [3.117, -10.758, -5.288], [1.554, -8.065, -5.284], [0.002, -5.392, -5.295], [4.656, -8.068, -5.279], [3.101, -5.387, -5.285], [1.552, -2.688, -5.282], [-0.007, 0.005, -5.289], [3.108, -3.586, -4.673], [-0.003, -8.964, -4.67], [4.661, -11.656, -4.662], [3.106, -8.966, -4.665], [1.552, -6.278, -4.66], [0.001, -3.59, -4.672], [4.657, -6.276, -4.664], [3.106, -3.586, -2.781], [0.0, -8.966, -2.781], [4.659, -11.656, -2.781], [3.106, -8.966, -2.781], [1.553, -6.276, -2.781], [0.0, -3.586, -2.781], [4.659, -6.276, -2.781], [3.106, -10.759, -2.193], [1.553, -8.069, -2.193], [0.0, -5.38, -2.193], [4.659, -8.069, -2.193], [3.106, -5.38, -2.193], [1.553, -2.69, -2.193], [0.0, 0.0, -2.193], [3.106, -10.759, -0.294], [1.553, -8.069, -0.294], [0.0, -5.38, -0.294], [4.659, -8.069, -0.294], [3.106, -5.38, -0.294], [1.553, -2.69, -0.294], [0.0, 0.0, -0.294], [3.106, -3.586, 0.294], [0.0, -8.966, 0.294], [4.659, -11.656, 0.294], [3.106, -8.966, 0.294], [1.553, -6.276, 0.294], [0.0, -3.586, 0.294], [4.659, -6.276, 0.294], [3.106, -3.586, 2.193], [0.0, -8.966, 2.193], [4.659, -11.656, 2.193], [3.106, -8.966, 2.193], [1.553, -6.276, 2.193], [0.0, -3.586, 2.193], [4.659, -6.276, 2.193], [3.106, -10.759, 2.781], [1.553, -8.069, 2.781], [0.0, -5.38, 2.781], [4.659, -8.069, 2.781], [3.106, -5.38, 2.781], [1.553, -2.69, 2.781], [0.0, 0.0, 2.781], [3.107, -10.758, 4.689], [1.552, -8.069, 4.689], [-0.001, -5.377, 4.688], [4.658, -8.065, 4.688], [3.111, -5.382, 4.691], [1.55, -2.691, 4.686], [-0.004, -0.002, 4.688], [3.104, -3.586, 5.258], [-0.004, -8.967, 5.258], [4.66, -11.659, 5.26], [3.109, -8.963, 5.26], [1.554, -6.272, 5.26], [-0.005, -3.583, 5.265], [4.661, -6.278, 5.277], [3.101, -3.584, 7.165], [-0.005, -8.966, 7.167], [1.554, -6.266, 7.171], [4.664, -11.662, 7.173], [3.111, -8.962, 7.175], [-0.012, -3.578, 7.181], [4.667, -6.282, 7.213], [1.548, -8.066, 7.717], [3.107, -10.763, 7.716], [-0.002, -5.37, 7.733], [1.548, -2.686, 7.736], [3.106, -5.371, 7.744], [-1.54, -8.066, 7.761], [4.652, -8.079, 7.776], [1.538, -8.061, 9.616], [3.114, -10.77, 9.62], [1.545, -2.69, 9.652], [3.11, -5.363, 9.664], [-0.002, -5.361, 9.655], [-1.533, -8.06, 9.718], [4.634, -8.094, 9.764], [1.546, -6.27, 10.229], [4.654, -6.267, 10.269], [3.026, -9.004, 10.243], [3.118, -3.558, 10.247], [4.67, -11.63, 10.264], [0.028, -8.985, 10.287], [0.022, -3.587, 10.313], [1.608, -9.485, 12.583], [3.462, -11.441, 12.685], [0.483, -2.251, 12.705], [-0.058, -5.018, 12.712], [1.934, -6.767, 12.713], [4.549, -5.972, 12.779], [4.138, -8.564, 12.759], [-0.625, -7.703, 12.787], [2.508, -4.157, 12.864], [2.515, -10.393, 14.764], [0.466, -8.647, 14.748], [3.033, -7.683, 14.766], [5.102, -9.528, 14.769], [4.582, -12.163, 14.781], [5.629, -6.823, 14.817], [1.462, -3.182, 14.787], [0.953, -5.909, 14.818], [3.548, -5.048, 14.827], [2.762, -2.767, 16.85], [4.304, -7.259, 16.855], [-0.364, -6.355, 16.86], [4.846, -4.568, 16.856], [0.183, -3.675, 16.853], [1.738, -8.158, 16.844], [2.261, -5.476, 16.876], [3.823, -9.963, 16.847], [0.741, -0.985, 16.852], [-0.097, -5.025, 18.921], [1.454, -9.509, 18.917], [4.564, -5.926, 18.918], [3.573, -11.284, 18.92], [0.465, -2.318, 18.915], [2.019, -6.813, 18.923], [2.514, -4.12, 18.931], [4.068, -8.608, 18.926], [-0.591, -7.708, 18.93], [0.961, -5.916, 20.986], [2.512, -10.401, 20.985], [5.619, -6.814, 20.99], [1.475, -3.201, 20.985], [3.043, -7.687, 20.99], [4.582, -12.17, 20.993], [3.55, -5.044, 20.986], [5.102, -9.525, 20.993], [0.432, -8.631, 20.99], [2.747, -2.777, 23.042], [4.312, -7.237, 23.067], [-0.343, -6.35, 23.044], [4.837, -4.584, 23.063], [0.188, -3.667, 23.064], [1.737, -8.16, 23.041], [2.279, -5.472, 23.043], [3.816, -9.968, 23.046], [0.712, -1.013, 23.067], [-0.122, -5.018, 25.106], [1.462, -9.518, 25.071], [4.573, -5.944, 25.186], [3.592, -11.3, 25.101], [0.454, -2.308, 25.186], [2.007, -6.797, 25.069], [2.516, -4.126, 25.133], [4.083, -8.626, 25.116], [-0.611, -7.695, 25.113]]}, "structure_relaxed_in_r2scan": {"lattice_angstrom": [[-1.553, -8.069, 0.0], [6.212, -5.38, 0.0], [1.74, 2.582, 41.361]], "species": ["Si", "Si", "V", "V", "Si", "Si", "Si", "Si", "V", "V", "Si", "Si", "Si", "Si", "Si", "Si", "N", "N", "N", "N", "N", "N", "N", "Al", "Al", "Al", "Al", "Al", "Al", "Al", "N", "N", "N", "N", "N", "N", "N", "Al", "Al", "Al", "Al", "Al", "Al", "Al", "N", "N", "N", "N", "N", "N", "N", "Al", "Al", "Al", "Al", "Al", "Al", "Al", "N", "N", "N", "N", "N", "N", "N", "Al", "Al", "Al", "Al", "Al", "Al", "Al", "N", "N", "N", "N", "N", "N", "N", "Al", "Al", "Al", "Al", "Al", "Al", "Al", "N", "N", "N", "N", "N", "N", "N", "Al", "Al", "Al", "Al", "Al", "Al", "Al", "N", "N", "N", "N", "N", "N", "N", "Al", "Al", "Al", "Al", "Al", "Al", "Al", "N", "N", "N", "N", "N", "N", "N", "Al", "Al", "Al", "Al", "Al", "Al", "Al", "N", "N", "N", "N", "N", "N", "N", "Al", "Al", "Al", "Al", "Al", "Al", "Al", "Si", "Si", "Si", "Si", "Si", "Si", "V", "V", "V", "V", "Si", "Si", "Si", "Si", "V", "Si", "V", "Si", "Si", "Si", "Si", "V", "V", "V", "Si", "Si", "Si", "Si", "Si", "Si", "Si", "Si", "Si", "V", "V", "V", "V", "V", "V", "Si", "Si", "Si", "Si", "Si", "Si", "Si", "Si", "Si", "V", "V", "V", "Si", "Si", "Si", "Si", "Si", "Si", "Si", "Si", "Si", "V", "V", "V"], "cartesian_positions_angstrom": [[1.267, -10.334, -14.211], [0.254, -3.1, -14.212], [-0.756, -8.51, -14.121], [2.278, -4.928, -14.086], [-0.41, -5.988, -14.014], [1.928, -7.455, -14.003], [4.396, -6.706, -14.081], [3.345, -12.107, -14.078], [3.875, -9.406, -13.891], [1.537, -2.675, -12.19], [0.234, -4.814, -12.128], [1.306, -8.631, -12.111], [2.629, -10.684, -12.014], [5.099, -8.144, -11.999], [3.484, -4.941, -12.017], [-0.329, -0.482, -12.024], [0.022, -5.384, -10.361], [1.532, -8.074, -10.34], [6.198, -5.408, -10.244], [3.13, -5.356, -10.238], [3.111, -10.728, -10.233], [4.658, -8.101, -10.206], [1.552, -2.693, -10.087], [1.564, -6.279, -9.745], [4.672, -11.658, -9.738], [3.095, -8.951, -9.661], [4.647, -6.293, -9.623], [-0.011, -8.982, -9.64], [0.027, -3.597, -9.618], [3.095, -3.566, -9.612], [1.555, -6.279, -7.823], [4.667, -11.652, -7.819], [4.656, -6.286, -7.746], [3.093, -8.956, -7.771], [0.0, -8.947, -7.747], [-0.01, -3.606, -7.735], [3.122, -3.591, -7.728], [0.003, -5.397, -7.174], [4.656, -13.438, -7.172], [3.119, -10.756, -7.174], [1.549, -8.058, -7.164], [3.099, -5.385, -7.166], [1.555, -2.687, -7.175], [4.655, -8.079, -7.154], [3.114, -10.757, -5.278], [1.554, -8.065, -5.273], [0.003, -5.39, -5.28], [4.658, -8.072, -5.266], [3.1, -5.385, -5.273], [1.552, -2.687, -5.275], [-0.004, 0.006, -5.277], [3.107, -3.585, -4.683], [-0.002, -8.964, -4.679], [4.66, -11.655, -4.672], [3.105, -8.966, -4.673], [1.553, -6.278, -4.668], [0.003, -3.59, -4.68], [4.657, -6.276, -4.676], [3.106, -3.586, -2.781], [0.0, -8.966, -2.781], [4.659, -11.656, -2.781], [3.106, -8.966, -2.781], [1.553, -6.276, -2.781], [0.0, -3.586, -2.781], [4.659, -6.276, -2.781], [3.106, -10.759, -2.193], [1.553, -8.069, -2.193], [0.0, -5.38, -2.193], [4.659, -8.069, -2.193], [3.106, -5.38, -2.193], [1.553, -2.69, -2.193], [0.0, 0.0, -2.193], [3.106, -10.759, -0.294], [1.553, -8.069, -0.294], [0.0, -5.38, -0.294], [4.659, -8.069, -0.294], [3.106, -5.38, -0.294], [1.553, -2.69, -0.294], [0.0, 0.0, -0.294], [3.106, -3.586, 0.294], [0.0, -8.966, 0.294], [4.659, -11.656, 0.294], [3.106, -8.966, 0.294], [1.553, -6.276, 0.294], [0.0, -3.586, 0.294], [4.659, -6.276, 0.294], [3.106, -3.586, 2.193], [0.0, -8.966, 2.193], [4.659, -11.656, 2.193], [3.106, -8.966, 2.193], [1.553, -6.276, 2.193], [0.0, -3.586, 2.193], [4.659, -6.276, 2.193], [3.106, -10.759, 2.781], [1.553, -8.069, 2.781], [0.0, -5.38, 2.781], [4.659, -8.069, 2.781], [3.106, -5.38, 2.781], [1.553, -2.69, 2.781], [0.0, 0.0, 2.781], [3.108, -10.761, 4.678], [1.555, -8.07, 4.678], [0.001, -5.378, 4.677], [4.662, -8.069, 4.676], [3.112, -5.383, 4.678], [1.552, -2.694, 4.675], [-0.001, -0.004, 4.678], [3.105, -3.59, 5.268], [-0.0, -8.97, 5.265], [4.663, -11.661, 5.268], [3.112, -8.966, 5.265], [1.556, -6.273, 5.268], [-0.001, -3.586, 5.276], [4.662, -6.282, 5.283], [3.103, -3.59, 7.16], [0.002, -8.974, 7.156], [1.559, -6.269, 7.161], [4.666, -11.666, 7.163], [3.116, -8.968, 7.158], [-0.005, -3.586, 7.179], [4.667, -6.289, 7.194], [1.556, -8.07, 7.73], [3.108, -10.765, 7.735], [0.002, -5.382, 7.758], [1.554, -2.692, 7.768], [3.112, -5.376, 7.77], [-1.536, -8.076, 7.767], [4.656, -8.086, 7.793], [1.553, -8.061, 9.596], [3.114, -10.767, 9.613], [1.55, -2.692, 9.663], [3.125, -5.378, 9.671], [-0.001, -5.382, 9.66], [-1.533, -8.079, 9.683], [4.647, -8.104, 9.742], [1.558, -6.284, 10.247], [4.674, -6.29, 10.271], [3.033, -9.003, 10.272], [3.128, -3.559, 10.3], [4.655, -11.651, 10.25], [0.046, -8.97, 10.306], [0.026, -3.602, 10.323], [1.607, -9.593, 12.527], [3.476, -11.608, 12.65], [0.494, -2.22, 12.742], [0.072, -4.767, 12.754], [1.875, -6.725, 12.694], [4.519, -5.961, 12.776], [4.191, -8.517, 12.799], [-0.696, -7.775, 12.837], [2.537, -4.088, 12.932], [2.507, -10.434, 14.763], [0.47, -8.667, 14.765], [3.008, -7.676, 14.772], [5.073, -9.576, 14.811], [4.591, -12.144, 14.822], [5.6, -6.83, 14.848], [1.436, -3.179, 14.845], [0.922, -5.926, 14.841], [3.525, -5.084, 14.865], [2.755, -2.772, 16.889], [4.259, -7.264, 16.891], [-0.383, -6.354, 16.906], [4.84, -4.583, 16.904], [0.15, -3.679, 16.906], [1.723, -8.165, 16.89], [2.254, -5.495, 16.914], [3.812, -9.978, 16.885], [0.74, -1.001, 16.883], [-0.128, -5.047, 18.978], [1.424, -9.53, 18.97], [4.536, -5.946, 18.968], [3.58, -11.284, 18.972], [0.476, -2.319, 18.966], [2.025, -6.816, 18.978], [2.505, -4.13, 18.978], [4.055, -8.619, 18.977], [-0.602, -7.722, 18.977], [0.953, -5.93, 21.05], [2.5, -10.408, 21.049], [5.609, -6.824, 21.048], [1.467, -3.2, 21.051], [3.032, -7.683, 21.057], [4.57, -12.166, 21.055], [3.538, -5.07, 21.05], [5.093, -9.551, 21.058], [0.425, -8.654, 21.055], [2.723, -2.784, 23.127], [4.293, -7.23, 23.135], [-0.364, -6.344, 23.111], [4.836, -4.602, 23.148], [0.172, -3.666, 23.149], [1.727, -8.171, 23.13], [2.284, -5.482, 23.126], [3.817, -9.999, 23.114], [0.716, -1.038, 23.133], [-0.136, -5.047, 25.187], [1.448, -9.55, 25.172], [4.549, -5.955, 25.267], [3.584, -11.292, 25.196], [0.46, -2.312, 25.265], [2.015, -6.793, 25.164], [2.503, -4.136, 25.261], [4.061, -8.642, 25.169], [-0.607, -7.696, 25.168]]}}], "notes_on_the_results": {"notes": ["the search could add or remove atoms at the chemical potentials given, as if from a reservoir, and the interface energy includes what that gained; had the two crystals been their only source, with pure elements left over, the same cells would give 2.69 J/m², or less if those elements reacted in turn"]}, "run_times": ["structure search with the learned potential PET-MAD, 3 runs (196 to 255 atoms): 708 to 1,235 s each on 16 vCPUs (AMD EPYC).", "r²SCAN relaxation in our DFT code, 3 runs (196 to 255 atoms): 313 to 962 s each on 16 vCPUs (AMD EPYC).", "r²SCAN single point in our DFT code (255 atoms): 2,428 s on 16 vCPUs (AMD EPYC).", "r²SCAN single point in our DFT code, 2 runs (196 to 205 atoms): 183 to 233 s each on 16 vCPUs (AMD EPYC, Intel Xeon)."]}